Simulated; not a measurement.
{"series": "A free film of a compound in the phase polar orthorhombic (Pca2₁) with (001) faces, 4 layers of cations thick, at its crystal's own lattice, with 1 × (F⁻ added on the polarisation's positive face and O replaced by F on its negative one) in the cell", "what_changes": "the compound", "about": "These values are gathered from the members' own records, and the series may have further members that aren't given here. A pair of members is compared in the methods that have both. The methods disagree on it if two put it in opposite orders, each by more than any stated margin, and it's otherwise too close to tell if one is within that margin. Signs are counted likewise. A percentage is null where the mean size is within the margin. Agreement between methods doesn't show that they're right.", "quantities": [{"quantity": "the mean surface energy of its two faces, against free HF and H2O at 0 K, in J/m²", "methods_and_checks": ["Single points, in VASP unless another code is named, on r²SCAN+rVV10 structures that the learned potential PET-MAD searched, at 0 K with static nuclei. One-shot HSE06 is HSE06's energy and levels on r²SCAN+rVV10's orbitals, without self-consistency. It hasn't been checked against measurements. A search with twice the effort, from another seed, found a lower form, by over 0.02 J/m², in 3 of 34 films with an ending or moved ions that keep their phase. The largest gain was 0.09 J/m², or 8% of their mean surface energy. The records give the forms so found, but a film with no such start may have missed as much."], "members": [{"member": "HfO2", "r²SCAN+rVV10": 1.358, "r²SCAN": 1.139, "PBEsol": 1.098, "LDA": 1.235, "one-shot HSE06": 1.062, "HSE06": 1.058}, {"member": "ZrO2", "r²SCAN+rVV10": 1.18, "r²SCAN": 0.978, "PBEsol": 0.953, "LDA": 1.091, "one-shot HSE06": 0.928, "HSE06": 0.926}, {"member": "Hf0.5Zr0.5O2", "r²SCAN+rVV10": 1.256, "r²SCAN": 1.045, "PBEsol": 1.016, "LDA": 1.156, "one-shot HSE06": 0.984, "HSE06": 0.982}], "agreement": {"margin": 0.02, "all methods": {"on_each_member's_sign": {"agree": 3, "disagree": 0}, "on_each_pair's_order": {"agree": 3, "disagree": 0}}, "r²SCAN against r²SCAN+rVV10": {"on_each_member's_sign": {"agree": 3, "disagree": 0}, "on_each_pair's_order": {"agree": 3, "disagree": 0}, "mean_difference": -0.211, "mean_absolute_difference_as_percent_of_the_mean_size": 16.7, "mean_absolute_difference_in_changes_between_members_as_percent_of_their_mean_size": 9.6}, "PBEsol against r²SCAN+rVV10": {"on_each_member's_sign": {"agree": 3, "disagree": 0}, "on_each_pair's_order": {"agree": 3, "disagree": 0}, "mean_difference": -0.242, "mean_absolute_difference_as_percent_of_the_mean_size": 19.2, "mean_absolute_difference_in_changes_between_members_as_percent_of_their_mean_size": 18.5}, "LDA against r²SCAN+rVV10": {"on_each_member's_sign": {"agree": 3, "disagree": 0}, "on_each_pair's_order": {"agree": 3, "disagree": 0}, "mean_difference": -0.104, "mean_absolute_difference_as_percent_of_the_mean_size": 8.2, "mean_absolute_difference_in_changes_between_members_as_percent_of_their_mean_size": 19.1}, "one-shot HSE06 against r²SCAN+rVV10": {"on_each_member's_sign": {"agree": 3, "disagree": 0}, "on_each_pair's_order": {"agree": 3, "disagree": 0}, "mean_difference": -0.273, "mean_absolute_difference_as_percent_of_the_mean_size": 21.6, "mean_absolute_difference_in_changes_between_members_as_percent_of_their_mean_size": 24.7}, "HSE06 against r²SCAN+rVV10": {"on_each_member's_sign": {"agree": 3, "disagree": 0}, "on_each_pair's_order": {"agree": 3, "disagree": 0}, "mean_difference": -0.276, "mean_absolute_difference_as_percent_of_the_mean_size": 21.8, "mean_absolute_difference_in_changes_between_members_as_percent_of_their_mean_size": 25.8}}}, {"quantity": "the film's energy over the compound's usual crystal, against free HF and H2O at 0 K, in meV per cation", "methods_and_checks": ["Single points, in VASP unless another code is named, on r²SCAN+rVV10 structures that the learned potential PET-MAD searched, at 0 K with static nuclei. One-shot HSE06 is HSE06's energy and levels on r²SCAN+rVV10's orbitals, without self-consistency. It hasn't been checked against measurements. A search with twice the effort, from another seed, found a lower form, by over 0.02 J/m², in 3 of 34 films with an ending or moved ions that keep their phase. The largest gain was 0.09 J/m², or 8% of their mean surface energy. The records give the forms so found, but a film with no such start may have missed as much."], "members": [{"member": "HfO2", "r²SCAN+rVV10": 600.1, "r²SCAN": 527.2, "PBEsol": 508.9, "LDA": 553.3, "one-shot HSE06": 506.1, "HSE06": 505.1}, {"member": "ZrO2", "r²SCAN+rVV10": 526.1, "r²SCAN": 457.4, "PBEsol": 449.2, "LDA": 494.6, "one-shot HSE06": 448.9, "HSE06": 448.4}, {"member": "Hf0.5Zr0.5O2", "r²SCAN+rVV10": 557.5, "r²SCAN": 486.6, "PBEsol": 475.0, "LDA": 520.9, "one-shot HSE06": 472.7, "HSE06": 472.2}], "agreement": {"margin": 3.0, "all methods": {"on_each_member's_sign": {"agree": 3, "disagree": 0}, "on_each_pair's_order": {"agree": 3, "disagree": 0}}, "r²SCAN against r²SCAN+rVV10": {"on_each_member's_sign": {"agree": 3, "disagree": 0}, "on_each_pair's_order": {"agree": 3, "disagree": 0}, "mean_difference": -70.8, "mean_absolute_difference_as_percent_of_the_mean_size": 12.6, "mean_absolute_difference_in_changes_between_members_as_percent_of_their_mean_size": 5.7}, "PBEsol against r²SCAN+rVV10": {"on_each_member's_sign": {"agree": 3, "disagree": 0}, "on_each_pair's_order": {"agree": 3, "disagree": 0}, "mean_difference": -83.5, "mean_absolute_difference_as_percent_of_the_mean_size": 14.9, "mean_absolute_difference_in_changes_between_members_as_percent_of_their_mean_size": 19.3}, "LDA against r²SCAN+rVV10": {"on_each_member's_sign": {"agree": 3, "disagree": 0}, "on_each_pair's_order": {"agree": 3, "disagree": 0}, "mean_difference": -38.3, "mean_absolute_difference_as_percent_of_the_mean_size": 6.8, "mean_absolute_difference_in_changes_between_members_as_percent_of_their_mean_size": 20.7}, "one-shot HSE06 against r²SCAN+rVV10": {"on_each_member's_sign": {"agree": 3, "disagree": 0}, "on_each_pair's_order": {"agree": 3, "disagree": 0}, "mean_difference": -85.3, "mean_absolute_difference_as_percent_of_the_mean_size": 15.2, "mean_absolute_difference_in_changes_between_members_as_percent_of_their_mean_size": 22.7}, "HSE06 against r²SCAN+rVV10": {"on_each_member's_sign": {"agree": 3, "disagree": 0}, "on_each_pair's_order": {"agree": 3, "disagree": 0}, "mean_difference": -86.0, "mean_absolute_difference_as_percent_of_the_mean_size": 15.3, "mean_absolute_difference_in_changes_between_members_as_percent_of_their_mean_size": 23.4}}}, {"quantity": "the film's gap, in eV", "methods_and_checks": ["Single points, in VASP unless another code is named, on r²SCAN+rVV10 structures that the learned potential PET-MAD searched, at 0 K with static nuclei. One-shot HSE06 is HSE06's energy and levels on r²SCAN+rVV10's orbitals, without self-consistency. The crystals' ionisation energies in HSE06, one-shot or self-consistent, against 9 from photoemission on oxides and GaN: 7% off on average (our mark is 10%), and 3 are too large in size; the changes between them are 71% off (mark 50%), and 24 of 27 go the right way. This missed our marks. A search with twice the effort, from another seed, found a lower form, by over 0.02 J/m², in 3 of 34 films with an ending or moved ions that keep their phase. The largest gain was 0.09 J/m², or 8% of their mean surface energy. The records give the forms so found, but a film with no such start may have missed as much. One-shot gaps are wider than self-consistent ones by 10% in TiO2, 32% in CeO2, and within 5% of them in our other compounds that had both."], "members": [{"member": "HfO2", "r²SCAN+rVV10": 3.93, "one-shot HSE06": 5.11, "HSE06": 5.02}, {"member": "ZrO2", "r²SCAN+rVV10": 3.53, "one-shot HSE06": 4.77, "HSE06": 4.67}, {"member": "Hf0.5Zr0.5O2", "r²SCAN+rVV10": 3.69, "one-shot HSE06": 4.94, "HSE06": 4.85}], "agreement": {"margin": 0.05, "all methods": {"on_each_member's_sign": {"agree": 3, "disagree": 0}, "on_each_pair's_order": {"agree": 3, "disagree": 0}}, "one-shot HSE06 against r²SCAN+rVV10": {"on_each_member's_sign": {"agree": 3, "disagree": 0}, "on_each_pair's_order": {"agree": 3, "disagree": 0}, "mean_difference": 1.22, "mean_absolute_difference_as_percent_of_the_mean_size": 32.9, "mean_absolute_difference_in_changes_between_members_as_percent_of_their_mean_size": 17.5}, "HSE06 against r²SCAN+rVV10": {"on_each_member's_sign": {"agree": 3, "disagree": 0}, "on_each_pair's_order": {"agree": 3, "disagree": 0}, "mean_difference": 1.13, "mean_absolute_difference_as_percent_of_the_mean_size": 30.4, "mean_absolute_difference_in_changes_between_members_as_percent_of_their_mean_size": 17.5}}}, {"quantity": "the crystal's ionisation energy through the film's faces, as their mean, in eV", "methods_and_checks": ["Single points, in VASP unless another code is named, on r²SCAN+rVV10 structures that the learned potential PET-MAD searched, at 0 K with static nuclei. One-shot HSE06 is HSE06's energy and levels on r²SCAN+rVV10's orbitals, without self-consistency. The crystals' ionisation energies in HSE06, one-shot or self-consistent, against 9 from photoemission on oxides and GaN: 7% off on average (our mark is 10%), and 3 are too large in size; the changes between them are 71% off (mark 50%), and 24 of 27 go the right way. This missed our marks. A search with twice the effort, from another seed, found a lower form, by over 0.02 J/m², in 3 of 34 films with an ending or moved ions that keep their phase. The largest gain was 0.09 J/m², or 8% of their mean surface energy. The records give the forms so found, but a film with no such start may have missed as much. One-shot gaps are wider than self-consistent ones by 10% in TiO2, 32% in CeO2, and within 5% of them in our other compounds that had both."], "members": [{"member": "HfO2", "r²SCAN+rVV10": 7.47, "one-shot HSE06": 8.23, "HSE06": 8.22}, {"member": "ZrO2", "r²SCAN+rVV10": 7.34, "one-shot HSE06": 8.08, "HSE06": 8.07}, {"member": "Hf0.5Zr0.5O2", "r²SCAN+rVV10": 7.44, "one-shot HSE06": 8.19, "HSE06": 8.17}], "agreement": {"margin": 0.05, "all methods": {"on_each_member's_sign": {"agree": 3, "disagree": 0}, "on_each_pair's_order": {"agree": 2, "disagree": 0, "too_close_to_tell": 1}}, "one-shot HSE06 against r²SCAN+rVV10": {"on_each_member's_sign": {"agree": 3, "disagree": 0}, "on_each_pair's_order": {"agree": 2, "disagree": 0, "too_close_to_tell": 1}, "mean_difference": 0.75, "mean_absolute_difference_as_percent_of_the_mean_size": 10.1, "mean_absolute_difference_in_changes_between_members_as_percent_of_their_mean_size": 15.4}, "HSE06 against r²SCAN+rVV10": {"on_each_member's_sign": {"agree": 3, "disagree": 0}, "on_each_pair's_order": {"agree": 2, "disagree": 0, "too_close_to_tell": 1}, "mean_difference": 0.737, "mean_absolute_difference_as_percent_of_the_mean_size": 9.9, "mean_absolute_difference_in_changes_between_members_as_percent_of_their_mean_size": 15.4}}}, {"quantity": "the mean surface stress, in N/m", "methods_and_checks": ["Single points, in VASP unless another code is named, on r²SCAN+rVV10 structures that the learned potential PET-MAD searched, at 0 K with static nuclei. One-shot HSE06 is HSE06's energy and levels on r²SCAN+rVV10's orbitals, without self-consistency. It hasn't been checked against measurements. A search with twice the effort, from another seed, found a lower form, by over 0.02 J/m², in 3 of 34 films with an ending or moved ions that keep their phase. The largest gain was 0.09 J/m², or 8% of their mean surface energy. The records give the forms so found, but a film with no such start may have missed as much."], "members": [{"member": "HfO2", "r²SCAN+rVV10": 0.49}, {"member": "ZrO2", "r²SCAN+rVV10": 0.58}, {"member": "Hf0.5Zr0.5O2", "r²SCAN+rVV10": 0.46}]}, {"quantity": "the vacuum's level beside the polarisation's negative face, over that beside its positive one, in eV", "methods_and_checks": ["Single points, in VASP unless another code is named, on r²SCAN+rVV10 structures that the learned potential PET-MAD searched, at 0 K with static nuclei. One-shot HSE06 is HSE06's energy and levels on r²SCAN+rVV10's orbitals, without self-consistency. It hasn't been checked against measurements. A search with twice the effort, from another seed, found a lower form, by over 0.02 J/m², in 3 of 34 films with an ending or moved ions that keep their phase. The largest gain was 0.09 J/m², or 8% of their mean surface energy. The records give the forms so found, but a film with no such start may have missed as much."], "members": [{"member": "HfO2", "r²SCAN+rVV10": 1.09, "r²SCAN": 1.09, "PBEsol": 1.02, "LDA": 1.02}, {"member": "ZrO2", "r²SCAN+rVV10": 1.13, "r²SCAN": 1.13, "PBEsol": 1.05, "LDA": 1.06}, {"member": "Hf0.5Zr0.5O2", "r²SCAN+rVV10": 1.02, "r²SCAN": 1.02, "PBEsol": 0.95, "LDA": 0.96}], "agreement": {"margin": 0.05, "all methods": {"on_each_member's_sign": {"agree": 3, "disagree": 0}, "on_each_pair's_order": {"agree": 2, "disagree": 0, "too_close_to_tell": 1}}, "r²SCAN against r²SCAN+rVV10": {"on_each_member's_sign": {"agree": 3, "disagree": 0}, "on_each_pair's_order": {"agree": 2, "disagree": 0, "too_close_to_tell": 1}, "mean_difference": 0.0, "mean_absolute_difference_as_percent_of_the_mean_size": 0.0, "mean_absolute_difference_in_changes_between_members_as_percent_of_their_mean_size": 0.0}, "PBEsol against r²SCAN+rVV10": {"on_each_member's_sign": {"agree": 3, "disagree": 0}, "on_each_pair's_order": {"agree": 2, "disagree": 0, "too_close_to_tell": 1}, "mean_difference": -0.0733, "mean_absolute_difference_as_percent_of_the_mean_size": 6.8, "mean_absolute_difference_in_changes_between_members_as_percent_of_their_mean_size": 9.1}, "LDA against r²SCAN+rVV10": {"on_each_member's_sign": {"agree": 3, "disagree": 0}, "on_each_pair's_order": {"agree": 2, "disagree": 0, "too_close_to_tell": 1}, "mean_difference": -0.0667, "mean_absolute_difference_as_percent_of_the_mean_size": 6.2, "mean_absolute_difference_in_changes_between_members_as_percent_of_their_mean_size": 9.1}}}, {"quantity": "the polar shift in the film's middle, as a percentage of the crystal's", "methods_and_checks": ["Single points, in VASP unless another code is named, on r²SCAN+rVV10 structures that the learned potential PET-MAD searched, at 0 K with static nuclei. One-shot HSE06 is HSE06's energy and levels on r²SCAN+rVV10's orbitals, without self-consistency. It hasn't been checked against measurements. A search with twice the effort, from another seed, found a lower form, by over 0.02 J/m², in 3 of 34 films with an ending or moved ions that keep their phase. The largest gain was 0.09 J/m², or 8% of their mean surface energy. The records give the forms so found, but a film with no such start may have missed as much."], "members": [{"member": "HfO2", "r²SCAN+rVV10": 115.0}, {"member": "ZrO2", "r²SCAN+rVV10": 116.0}, {"member": "Hf0.5Zr0.5O2", "r²SCAN+rVV10": 115.0}]}]}